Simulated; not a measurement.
{"formula": "La2NBr2F", "space_group": "Ibam", "property": "point defect", "of": {"defect": "F on N's site"}, "method": {"name": "r²SCAN supercell at one k-point, searched from several starting structures in PBEsol, relaxed in VASP, given its energies by single points in our DFT code, corrected for its size, and set against HSE06's band edges", "program": "VASP 6.6.1 for the supercells' structures, with our DFT code for their energies, our DFT code for the band edges and the permittivity, and pydefect 0.10.1 for the correction", "known_error": "This sort of defect wasn't checked systematically, but donors' levels deeper than 0.1 eV were 0.4 eV from measured ones on average, and anion vacancies' 0.6 eV; formation energies were 0.5 eV off for Schottky and Frenkel pairs, nearly all in halides, and a like calculation of neutral oxygen vacancies was 0.8 eV off. All those tests but the oxygen vacancies' had VASP's energies for the supercells, and not our DFT code's. The cells weren't relaxed again in our DFT code, which would usually change the energies only slightly."}, "notes": ["Charges from +2 to 0 were calculated, in a supercell of 60 atoms whose images lie 12.0 Å apart. There, at one mean-value k-point, away from Γ, VASP relaxed eight defect structures with PBEsol, and then, with r²SCAN, the best at each charge that the defect held. A relaxation stops, often at its first step in the second functional, once it is predicted to gain under 4 meV more in the first or 8 meV in the second, and that gain is counted. One that runs out of steps may have up to 50 meV left. The size correction (after Kumagai and Oba) uses a static permittivity of 12.2 to 18.1 by axis.", "The remaining notes are on the crystal's structure and ground state.", "The gap of a halide in r²SCAN is typically 25 to 35% too narrow, by our tests."], "caution": "Some of these results are doubtful; see the notes after them.", "values": {"host_band_gap_eV": 3.76, "stable_charges": [2, 1], "further_charges_may_be_stable": true, "transition_levels": [{"charges": "+2/+1", "above_valence_band_eV": null, "below_conduction_band_eV": null}], "formation_energy_with_fermi_level_at_valence_band_top_eV": {"+2": -6.09, "+1": null}, "formation_energy_with_fermi_level_in_mid_gap_eV": -2.33, "growth_for_these_energies": {"favours_the_defect": "most", "chemical_potentials_from_elements_at_0_K_eV": {"F": -6.01, "N": -4.22}, "in_equilibrium_with": ["solid LaBr (structure by analogy)", "solid LaBrF₂ from our own calculations"]}, "opposite_growth": {"chemical_potentials_from_elements_at_0_K_eV": {"F": -5.63, "N": -1.03}, "in_equilibrium_with": ["N₂ gas at 1000 K and 1 bar", "solid La₃N₂Br₃ from our own calculations"], "adds_to_formation_energy_eV": 2.81}, "unpaired_electrons": {"+2": 0, "+1": 1}}, "structure": {"cell": {"a": 6.016, "b": 14.862, "c": 5.983}, "sites": [["La", "8j", 0.2154, 0.0838, 0], ["N", "4a", 0, 0, 0.25], ["Br", "8j", 0.2323, 0.3193, 0], ["F", "4b", 0.5, 0, 0.25]], "relaxed_in": "r²SCAN", "starting_structure": "a calculated one, made by putting other elements into a structure from the Materials Project or the Crystallography Open Database and relaxing it with the learned potential PET-OMat"}, "ground_state": {"method": "r²SCAN", "program": "our DFT code", "energy_above_hull_meV_per_atom": 0, "magnetic_order": "none"}, "notes_on_the_results": {"notes": ["Aligned by the mean electrostatic potential, HSE06's valence-band top lies 0.42 eV below r²SCAN's, and its conduction-band bottom 0.27 eV above r²SCAN's, whose gap is 3.07 eV with the supercell's settings. Unless it is said below, a deep level stays put while those edges move, so its depth changes by that edge's shift.", "The formation energies and levels are from single points in our DFT code with r²SCAN, at the same k-point, on the structures that VASP relaxed: the perfect cell's and the defect's at charges of +2, +1 and 0, and also as the trapped electron distorts it. The elements' energies are our DFT code's too, as the chemical potentials are. The structures, the spins, the orbitals that decide which states count, the band masses and the relaxation that follows a capture are VASP's. So are r²SCAN's own gap and band edges above.", "It isn't known whether the defect can turn negative.", "At a charge of +2, it has 4 La at 2.53 Å, 2 F at 2.88 Å and 2 N at 2.92 Å, where N had 4 La at 2.34 Å, 2 N at 2.99 Å and 2 F at 3.01 Å. At a charge of +1 the defect has the localised electron. 98% of its orbital is on one La. The La's bond to N, of 2.30 Å, lengthens by 0.34 Å, its 3 bonds to F, of 2.48 to 2.59 Å, lengthen by 0.10 Å, and its 6 bonds to Br, of 3.14 to 3.95 Å, change by between −0.08 and +0.11 Å.", "The following capture's numbers are only for information, and aren't settled, since the energy of one of its two charges isn't. At a charge of +1 the defect can capture a hole from the valence-band top, which frees 2.78 eV. The atoms then move, by 3.0 amu^½ Å in mass-weighted distance, and give 0.88 eV to phonons, so the emission peaks at 1.90 eV. Of that relaxation, 0.25 eV is the correction for the cell's size, mostly for the ions' polarisation beyond it. The motion and its forces are only those within the cell. By the forces that set off that motion, the phonons' mean energy is 39 meV, and so the Huang–Rhys factor is 23. That makes the band 0.44 eV wide at half its height in the cold, and 0.55 eV at 300 K. The two states' parabolas cross 1.0 eV up, which is the classical barrier to capture without light. Any error in HSE06's gap passes into these energies.", "Much of the conduction-band bottom lies on La, whose 4f levels r²SCAN misplaces, so the defect's levels are less sure than usual.", "These further numbers aren't settled. A state at a charge of 0 isn't counted, since this method can't put a further, loosely held electron on the same footing as the trapped first one. If it is counted, then by r²SCAN's own states, at +2, +1 and 0, without the trapped one, (+1/0) lies 0.05 eV inside the conduction band. A carrier in a wide orbital is counted from its band edge there, and moves with it from r²SCAN to HSE06. The energy of so spread an electron depends on the cell. At its one k-point, the perfect crystal's lowest empty level lies 0.32 eV above the conduction-band bottom.", "At a charge of +1 the electron settles on La, whose empty 4f levels r²SCAN puts too low, so that charge's energy and levels aren't settled. Whether a charge more negative than +1 is stable isn't known, since that turns on an energy that this method can't give.", "These numbers aren't settled, and are only for information. With the Fermi level at the valence-band top, the formation energy came out at −3.31 eV at a charge of +1 and 0.41 eV or less at 0. A bound isn't a run's energy, but that of the next charge with a weakly bound carrier added. A localised carrier's energy is from an orbital of the distorted cell without it, and moves with its band edge from r²SCAN to HSE06. Counted from the valence-band top, the runs put the level (+2/+1) at 2.78 eV.", "Br₂, F₂ and N₂ are taken as no richer than at 1000 K and 1 bar, and all else is at 0 K. With the Fermi level less than 3.05 eV above the valence-band top its energy is below zero, so it would form until it had pushed the Fermi level back.", "Only the nearest neighbours are listed, so longer bonds may be left out. HSE06 often makes so wide a gap too narrow, by a few tenths of an eV or, in the widest, by over 2 eV, so levels may lie further from one edge or both than is given, and one just inside the true gap may be missed. The edges' error also passes into the formation energies of charged states, and of those with a shallow or localised carrier.", "Since r²SCAN puts La's 4f levels too low, the charge of +1 may not be stable at all."]}, "run_times": {"this_property": ["Our DFT code, r²SCAN single point (12 atoms, 32 k-points): 9 s on 4 vCPUs (Intel Xeon).", "Our DFT code, HSE06 single point with band energies (12 atoms, 32 k-points, bands at 1 k-point): 82 s on 16 vCPUs (Intel Xeon).", "Our DFT code, r²SCAN single point with band energies (12 atoms, 64 k-points, bands at 4 k-points): 17 s on 4 vCPUs (Intel Xeon).", "Our DFT code, r²SCAN DFPT Γ-point phonons, permittivity and Born charges with their ground state (12 atoms, 32 k-points, further k-points of its own for the field's response): 37 s on 16 vCPUs (Intel Xeon).", "pydefect, finite-size charge corrections, 10 runs: 2 to 3 s each on 4 vCPUs (AMD EPYC), summing to 25 s.", "Our DFT code, r²SCAN single point, 5 runs (60 atoms, 1 k-point): from 33 s (charged cell) to 78 s (spin-polarised, charged cell) on 4 vCPUs (Intel Xeon), summing to 4.0 min.", "Our DFT code, r²SCAN single point with band energies (12 atoms, 64 k-points, bands at 15 k-points): 17 s on 4 vCPUs (Intel Xeon).", "Its runs, timed or not, include those on the perfect crystal, and any on an element, but not those behind its hull of competing phases."]}}